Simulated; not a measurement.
{"formula": "C5H3Cl2NS5", "space_group": "P-1", "property": "Bader charges", "method": {"name": "r²SCAN+rVV10, with Bader's analysis of the density", "program": "our DFT code", "known_error": "In our tests on over 100 crystals, our DFT code's and VASP's mean charges of an element differed by 0.01 e in the median, and by about 0.3 e at most, in perchlorates, where our DFT code's match a calculation with all the electrons."}, "notes": ["Sites are numbered by element in the order of the structure's list, and are given only where an element's atoms differ by 0.05 e or more.", "A Bader charge is not an oxidation state: in a salt it's usually smaller, and in an alloy it also counts how the atoms share the space.", "Our own script averages the atoms' charges, and gives any maximum of the density on a bond between two like atoms of a non-metal or metalloid to those atoms.", "The remaining notes are on the crystal's structure and ground state.", "In a crystal of molecules, the gap in r²SCAN+rVV10 was typically 35 to 45% narrower than by G₀W₀ in our tests."], "values": {"mean_charges_e": {"C": 0.25, "H": 0.08, "N": -1.29, "S": 0.04, "Cl": -0.18}, "charges_of_unlike_sites_e": {"C1": -0.1, "C2": 0.56, "C3": -0.1, "C4": 0.31, "C5": 0.56, "C6": 0.55, "C7": 0.32, "C8": 0.55, "C9": -0.1, "C10": -0.1, "S1": 0.13, "S2": -0.02, "S3": -0.04, "S4": 0.12, "S5": -0.01, "S6": -0.02, "S7": -0.02, "S8": 0.12, "S9": -0.02, "S10": 0.13}, "mean_basin_volumes_Å3": {"C": 8.9, "H": 6.4, "N": 10.7, "S": 25.6, "Cl": 28.6}}, "structure": {"cell": {"a": 8.634, "b": 8.944, "c": 13.798, "alpha": 79.08, "beta": 87.7, "gamma": 84.01}, "sites": [["C", "2i", 0.0041, 0.321, 0.4689], ["C", "2i", 0.0927, 0.6313, 0.6106], ["C", "2i", 0.0955, 0.7235, 0.4471], ["C", "2i", 0.1027, 0.1366, 0.073], ["C", "2i", 0.2463, 0.6989, 0.4812], ["C", "2i", 0.3269, 0.1814, 0.9508], ["C", "2i", 0.3771, 0.5979, 0.6453], ["C", "2i", 0.3772, 0.1748, 0.1077], ["C", "2i", 0.4839, 0.8044, 0.9441], ["C", "2i", 0.4837, 0.1989, 0.9543], ["H", "2i", 0.0335, 0.1556, 0.007], ["H", "2i", 0.0564, 0.2158, 0.1205], ["H", "2i", 0.0991, 0.0192, 0.1128], ["H", "2i", 0.3728, 0.4802, 0.6842], ["H", "2i", 0.3741, 0.6742, 0.6985], ["H", "2i", 0.4837, 0.6066, 0.601], ["N", "2i", 0.245, 0.6408, 0.5805], ["N", "2i", 0.2623, 0.1644, 0.0441], ["S", "2i", 0.042, 0.7952, 0.3259], ["S", "2i", 0.0602, 0.9865, 0.6684], ["S", "2i", 0.1639, 0.5563, 0.0813], ["S", "2i", 0.205, 0.3224, 0.4652], ["S", "2i", 0.2716, 0.5604, 0.9456], ["S", "2i", 0.2868, 0.0939, 0.4787], ["S", "2i", 0.2904, 0.0118, 0.6289], ["S", "2i", 0.3064, 0.7881, 0.894], ["S", "2i", 0.3395, 0.5651, 0.1772], ["S", "2i", 0.3875, 0.7908, 0.1461], ["Cl", "2i", 0.0472, 0.5734, 0.7312], ["Cl", "2i", 0.2191, 0.1865, 0.8501], ["Cl", "2i", 0.3376, 0.1626, 0.2301], ["Cl", "2i", 0.4138, 0.7321, 0.4164]], "relaxed_in": "r²SCAN+rVV10", "starting_structure": "a measured one from the Crystallography Open Database"}, "ground_state": {"method": "r²SCAN+rVV10", "program": "our DFT code", "energy_above_hull_meV_per_atom": 241, "magnetic_order": "none"}, "run_times": {"this_property": ["Our DFT code, r²SCAN+rVV10 single point with Bader charges (64 atoms, 48 k-points): 94 s on 16 vCPUs (Intel Xeon)."]}}